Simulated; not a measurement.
{"formula": "InVO4", "space_group": "I4_1/amd", "property": "Seebeck coefficient against doping and temperature", "of": {"carriers": "electrons"}, "method": {"name": "Boltzmann equation at a constant relaxation time, on HSE06's bands with spin–orbit coupling, as our own script fitted them to its levels and r²SCAN's", "program": "The DFT code and BoltzTraP2 26.3.1", "known_error": "In our only tests with gaps over 1 eV in r²SCAN, on three oxides and TiCoSb, whose gaps reach 2.2 eV, it fell short of all 14 measured coefficients, typically by a third."}, "notes": ["BoltzTraP2 interpolated the bands from 71 k-points that symmetry leaves distinct, and misses further points near the edges by about 1 meV.", "Each mass is that of one parabolic band with as many electrons and the same conductivity or Seebeck coefficient.", "The values without an axis are for grains of all orientations side by side.", "While one sign of carrier conducts, the coefficient depends on how the relaxation time changes with energy, and not on its length. The second set of values has scattering in proportion to the density of states, which in doped crystals missed measurements by more, nearly always falling short, and sometimes had the wrong sign.", "Doping only moves the Fermi level in the static crystal's bands, which is crude at 10²¹ per cm³. Phonon drag and polarons are left out, and whether the crystal can be so doped or so heated isn't calculated.", "The remaining notes are on the crystal's structure and ground state.", "In our tests on thirteen oxides of pentavalent V, the gap in r²SCAN was from 13% narrower than the measured one to 30% wider, and more often wider."], "caution": "Some of these results are doubtful; see the notes after them.", "values": {"net_doping_per_cm3": [1e+18, 1e+19, 1e+20, 1e+21], "seebeck_coefficient_microvolt_per_K": {"300 K": [-680, -482, -285, -102], "600 K": [-754, -556, -358, -166], "900 K": [-794, -595, -397, -201]}, "seebeck_coefficient_with_scattering_by_density_of_states_microvolt_per_K": {"300 K": [-652, -454, -259, -81], "600 K": [-719, -520, -323, -129], "900 K": [-755, -557, -359, -163]}, "seebeck_coefficient_by_axis_microvolt_per_K": {"a": {"300 K": [-683, -484, -288, -105], "600 K": [-757, -559, -361, -168], "900 K": [-796, -598, -399, -203]}, "c": {"300 K": [-678, -480, -283, -100], "600 K": [-752, -553, -355, -164], "900 K": [-792, -593, -395, -200]}}, "conductivity_over_relaxation_time_1e18_per_ohm_m_s": {"300 K": [0.0083, 0.083, 0.84, 9.2], "600 K": [0.0089, 0.089, 0.89, 9.1], "900 K": [0.0086, 0.086, 0.86, 8.5]}, "conductivity_over_relaxation_time_by_axis_1e18_per_ohm_m_s": {"a": {"300 K": [0.0054, 0.054, 0.55, 6.2], "600 K": [0.0059, 0.059, 0.6, 6.2], "900 K": [0.0058, 0.058, 0.58, 5.8]}, "c": {"300 K": [0.014, 0.14, 1.4, 15], "600 K": [0.015, 0.15, 1.5, 15], "900 K": [0.014, 0.14, 1.4, 14]}}, "fermi_level_above_the_conduction_band_bottom_eV": {"300 K": [-0.14, -0.08, -0.02, 0.08], "600 K": [-0.33, -0.21, -0.09, 0.06], "900 K": [-0.54, -0.36, -0.18, 0.03]}, "conductivity_mass_in_electron_masses": {"300 K": [3.4, 3.4, 3.3, 3.1], "600 K": [3.2, 3.2, 3.2, 3.1], "900 K": [3.3, 3.3, 3.3, 3.3]}, "seebeck_mass_in_electron_masses": {"300 K": [4.3, 4.2, 4.2, 3.7], "600 K": [3.8, 3.8, 3.7, 3.5], "900 K": [3.4, 3.4, 3.4, 3.2]}, "highest_power_factor_over_relaxation_time_1e10_W_per_m_K2_s": {"300 K": 10, "600 K": 25, "900 K": 34}, "doping_at_that_power_factor_per_cm3": {"300 K": 5e+20, "600 K": 1e+21, "900 K": 1e+21}, "seebeck_coefficient_at_that_power_factor_microvolt_per_K": {"300 K": -146, "600 K": -166, "900 K": -201}, "gap_of_these_bands_eV": 4.16}, "structure": {"origin_choice": 2, "cell": {"a": 6.807, "c": 6.33}, "sites": [["In", "4a", 0, 0.75, 0.125], ["V", "4b", 0, 0.25, 0.375], ["O", "16h", 0, 0.0551, 0.2051]], "relaxed_in": "r²SCAN", "starting_structure": "a calculated one from the Open Quantum Materials Database"}, "ground_state": {"method": "r²SCAN", "program": "dft", "energy_above_hull_meV_per_atom": 61, "magnetic_order": "none"}, "notes_on_the_results": {"notes": ["The bands are r²SCAN's, corrected by a fit to HSE06's own levels at 42 k-points. Near the edges the fit misses a point that is left out of it by about 2 meV, on average.", "The bands have a gap of 4.16 eV, against a gap of 3.01 eV in r²SCAN with spin–orbit coupling.", "Within 0.3 eV of their bottom, the conduction bands have minima at Γ (one valley).", "The highest power factor is sought among the dopings of 10¹⁷ to 10²¹ per cm³ that give the coefficient the carriers' own sign, and leave the Fermi level within 0.5 eV of the gap. At 600 and 900 K it is still rising at one of those limits.", "The remaining notes are on the crystal's structure and ground state.", "The crystal lies 61 meV per atom above another structure of this formula, a measured one (COD 2106117) in space group Cmcm."]}, "run_times": {"this_property": ["r²SCAN+SOC single point with band energies, 2 runs (12 atoms, 4×4×4 k-mesh): 12 s (bands at 36 k-points) and 25 s (bands at 48 k-points) on 16 vCPUs (Intel Xeon).", "r²SCAN+SOC single point with band energies, 2 runs (12 atoms, 4×4×4 k-mesh): 22 s (bands at 11 k-points) and 25 s (bands at 6 k-points) on 4 vCPUs (Intel Xeon).", "Gaussian-process model of a hybrid's correction to the bands, 3 runs: 1 s each on 4 vCPUs (AMD EPYC), summing to 3 s.", "HSE06+SOC single point with band energies, 2 runs (12 atoms, 3×3×3 k-mesh, light settings): 36 s (bands at 20 k-points) and 93 s (bands at 16 k-points) on 16 vCPUs.", "BoltzTraP2, band interpolation and Boltzmann transport (12 atoms, 14 bands, 71 irreducible k-points): 5 s on 4 vCPUs (AMD EPYC).", "BoltzTraP2, band interpolation and search for valleys (12 atoms, 14 bands, 71 irreducible k-points): 2 s on 4 vCPUs (AMD EPYC).", "Together these used 48 vCPU-minutes."]}}